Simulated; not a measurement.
{"series": "Capture at the levels of C_i–O_i in 4H-SiC", "what_changes": "the charge", "about": "These values are gathered from the members' own records, and the series may have further members that aren't given here. A pair of members is compared in the methods that have both. The methods disagree on it if two put it in opposite orders, each by more than any stated margin, and it's otherwise too close to tell if one is within that margin. Signs are counted likewise. A percentage is null where the mean size is within the margin. Agreement between methods doesn't show that they're right.", "quantities": [{"quantity": "the level above the valence band, in eV", "methods_and_checks": ["DFT, in supercells of 120 to 224 sites, with the screened hybrid HSE06, r²SCAN with 1/ε∞ of exact exchange (DD-r²SCAN), the middle-range hybrid HISS and plain r²SCAN. Each has its own band edges and its own curves, along the line between the two charges' minima. A small v is a vacancy. HSE06's levels passed their lab check, missing 55 measured ones, mostly in Si, Ge and GaN, by 0.13 eV on average (10% of the gap), while HISS's and r²SCAN's failed it. HSE06's differences within a host missed by 0.14 eV, nearly their own mean size, its only three in oxides were about 0.4 eV too shallow, and no gate oxide or silicon nitride was checked."], "members": [{"member": "(+2/+1)", "HSE06": 1.14, "DD-r²SCAN": 1.21, "HISS": 1.31, "r²SCAN": 0.78}, {"member": "(+1/0)", "note": "Its own record has further notes.", "DD-r²SCAN": 2.19, "HISS": 2.38, "r²SCAN": 1.64}, {"member": "(-1/-2)", "HSE06": 2.93, "DD-r²SCAN": 3.15, "HISS": 3.38, "r²SCAN": 2.57}]}, {"quantity": "the mean of the two charges' relaxation energies, in eV", "methods_and_checks": ["DFT, in supercells of 120 to 224 sites, with the screened hybrid HSE06, r²SCAN with 1/ε∞ of exact exchange (DD-r²SCAN), the middle-range hybrid HISS and plain r²SCAN. Each has its own band edges and its own curves, along the line between the two charges' minima. A small v is a vacancy. These missed their lab check: 20 in HSE06, mostly in GaN, were too large by 0.17 eV on average (53% of their mean), as an offset and not a factor, though changes within a host were good to 28%."], "members": [{"member": "(+2/+1)", "HSE06": 0.43, "DD-r²SCAN": 0.44, "HISS": 0.49, "r²SCAN": 0.4}, {"member": "(+1/0)", "note": "Its own record has further notes.", "HSE06": 0.74, "DD-r²SCAN": 0.79, "r²SCAN": 0.72}, {"member": "(-1/-2)", "HSE06": 0.69, "DD-r²SCAN": 0.73, "HISS": 0.8, "r²SCAN": 0.64}]}, {"quantity": "the classical barrier to capturing an electron, in eV, where the level is in the gap and the curves give one under 2.5", "methods_and_checks": ["DFT, in supercells of 120 to 224 sites, with the screened hybrid HSE06, r²SCAN with 1/ε∞ of exact exchange (DD-r²SCAN), the middle-range hybrid HISS and plain r²SCAN. Each has its own band edges and its own curves, along the line between the two charges' minima. A small v is a vacancy. These missed their lab check: half of 16 in HSE06 were 0.12 to 2.3 eV where the measured activation energy is under 0.09, so a high one doesn't show that the real capture is slow."], "members": [{"member": "(+2/+1)", "note": "DD-r²SCAN's, HISS's and r²SCAN's rest on an extended curve."}, {"member": "(+1/0)", "note": "Its own record has further notes. HSE06's is not found, as the level stops moving."}, {"member": "(-1/-2)"}]}, {"quantity": "the classical barrier to capturing a hole, in eV, where the level is in the gap and the curves give one under 2.5", "methods_and_checks": ["DFT, in supercells of 120 to 224 sites, with the screened hybrid HSE06, r²SCAN with 1/ε∞ of exact exchange (DD-r²SCAN), the middle-range hybrid HISS and plain r²SCAN. Each has its own band edges and its own curves, along the line between the two charges' minima. A small v is a vacancy. These missed their lab check: half of 16 in HSE06 were 0.12 to 2.3 eV where the measured activation energy is under 0.09, so a high one doesn't show that the real capture is slow."], "members": [{"member": "(+2/+1)", "r²SCAN": 0.09}, {"member": "(+1/0)", "note": "Its own record has further notes. HSE06's, HISS's and r²SCAN's rest on an extended curve."}, {"member": "(-1/-2)", "note": "HSE06's is over 2.5."}]}]}